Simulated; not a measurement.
{"formula": "Mn2AuGa", "space_group": "P4/mmm", "property": "Mössbauer parameters", "of": {"nucleus": "197Au"}, "method": {"name": "r²SCAN", "program": "dft", "known_error": "Those of linear gold(I) were 11 to 38% too small, and those of square-planar gold(III) up to 1.9 mm/s off, most of all where the measured one is near zero. These runs use the DFT code's usual PAW data, as the ground state did."}, "notes": ["The hyperfine field rests on the calculated magnetic order, leaves out its orbital and dipolar parts, which can be as large, and isn't given as a value. It has hardly been tested at this nucleus, and may be several times off.", "Spin–orbit coupling is left out, which can move the gradients at and beside Au. In our tests it moved some heavy elements' by next to nothing, and Bi's in Bi₂Se₃ by over half.", "The gradients are those of the magnetic state, whose order, uneven filling of the orbitals or slight distortion can give a site a gradient or an asymmetry that the structure's symmetry forbids.", "The line was fitted to shifts from −1.47 to +2.45 mm/s, so one outside that range may be further off.", "The remaining notes are on the crystal's structure and ground state.", "r²SCAN can give a metal moments that are too large, or that the real one lacks, and can choose the wrong order.", "r²SCAN's large moments on Mn made several metals' volumes over 5% too large in our tests."], "structure": {"cell": {"a": 4.081, "c": 3.719}, "sites": [["Mn", "2e", 0, 0.5, 0.5], ["Au", "1a", 0, 0, 0], ["Ga", "1c", 0.5, 0.5, 0]], "relaxed_in": "r²SCAN", "starting_structure": "a calculated one from the Alexandria database"}, "values": {"sites": {"Au": {"isomer_shift_mm_per_s": null, "quadrupole_splitting_mm_per_s": 0.3, "Vzz_1e21_V_per_m2": 2.84, "asymmetry": 0.18, "Vzz_axis": "at right angles to c (towards a neighbouring Ga)", "contact_hyperfine_field_T": null}}}, "ground_state": {"method": "r²SCAN", "program": "dft", "energy_above_hull_meV_per_atom": 25, "magnetic_order": "antiferromagnetic"}, "notes_on_the_results": {"notes": ["The parameters are for atoms at rest. Velocities are for the γ ray of 77.3 keV. The splitting has the sign of eQVzz, for the ground level's tabulated quadrupole moment Q of +547 mb (Stone, IAEA, INDC(NDS)-0833, 2021).", "At Au the isomer shift comes out as +3.85 mm/s.", "At Au, a coarser mesh of k-points changes the quadrupole splitting by 0.04 mm/s.", "At Au the calculation gives a contact hyperfine field of zero.", "By Löwdin's projections in the DFT code, Au's d orbitals hold 9.59 electrons, and dxy + dx²−y² − (dxz + dyz)/2 − dz² is −0.01, with z along the axis of Vzz. These counts move charge from anions to cations, so they compare only between sites with like neighbours, and to about 0.03 electron. A positive imbalance makes Vzz more positive, but uneven p orbitals, which aren't counted, often outweigh it.", "The isomer shift is against a source in Pt, from the density at the nucleus by a straight line that is fitted to the measured shifts of 12 sites. It misses those by nearly a fifth of their range, so the shift isn't given as a value."]}, "run_times": {"this_property": ["r²SCAN single point with electric field gradients (16 atoms, 792 k-points, spin-polarised): 2.7 min on 16 vCPUs (Intel Xeon).", "r²SCAN single point with electric field gradients on a coarser k-mesh as a check (16 atoms, 350 k-points, spin-polarised): 2.3 min on 4 vCPUs (Intel Xeon).", "r²SCAN single point (16 atoms, 350 k-points, spin-polarised): 20 s on 16 vCPUs (AMD EPYC).", "Together these used 57 vCPU-minutes."]}}